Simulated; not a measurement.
{"formula": "CoCr2TiO6", "space_group": "R3", "property": "orbital make-up of the electronic states", "method": {"name": "r²SCAN+U (U = 2.3 eV on Co, 1 eV on Cr and 1.4 eV on Ti), with Löwdin's projections of the states", "program": "our DFT code", "known_error": "In our tests on eleven compounds of Cr to Ni, VASP's U, which acts on other orbitals than our DFT code's, gave the d states 1 to 9 points more of the valence edge, in one made the lowest empty state another band's, and moved the d states' centre up by up to 0.4 eV and the anion's p down by up to 0.6 in the five where those were compared, while another choice of orbitals often changes a share by 10 to 60% of itself."}, "notes": ["Our DFT code projects the states on free atoms' orbitals, made orthogonal by Löwdin's method, and our own script averages over energy, so counts and shares are approximate.", "A shell's centre is the mean energy of the middle 80% of its filled states, over all its element's atoms, and its marks are the means around their 10% and 90% points. Its count includes its share of the bonds, so a formally empty shell has one too.", "What a shell has below the lowest energy that is counted, as in the 2s bands of N, O and F, is left out, so its count can be short.", "Energies are from the valence-band top, and states are counted down to −12 eV. A shell may have gaps between its marks, so its centre is a mean and needn't be a level. Weight in a distant band can pull a mark far out, and the centre too.", "The U lowers the filled states of the shell that it acts on and raises the empty ones, so these figures depend on its size.", "The shares of the highest filled and the lowest empty state are means over any states that are degenerate with them. Those within 0.3 eV can differ, since a flatter band nearby can outweigh that state.", "The rest of the states lies in shells that aren't named, such as most elements' outer s, or in no orbital, as between the atoms. Most metals' empty p shells aren't projected on, so their neighbours' counts and shares take in part of that weight.", "The remaining notes are on the crystal's structure and ground state.", "In our tests on oxides, the gap in r²SCAN with a U missed measured ones by 0.5 eV on average, and was about as often too wide as too narrow.", "r²SCAN+U can choose the wrong magnetic order, or give one to a crystal that really has none."], "caution": "The crystal's structure or ground state is in some doubt; see the notes after the results.", "values": {"filled_shells": {"Co 3d": {"electrons_per_atom": 7.2, "centre_eV": -2.65, "lower_mark_eV": -5.5, "upper_mark_eV": -0.4}, "Cr 3d": {"electrons_per_atom": 4.1, "centre_eV": -2.33, "lower_mark_eV": -5.5, "upper_mark_eV": -0.2}, "Ti 3d": {"electrons_per_atom": 1.9, "centre_eV": -4.14, "lower_mark_eV": -5.9, "upper_mark_eV": -1.3}, "O 2p": {"electrons_per_atom": 5.0, "centre_eV": -3.65, "lower_mark_eV": -5.7, "upper_mark_eV": -1.3}}, "shares_within_0.3_eV_of_the_valence_band_top_percent": {"Cr 3d": 42, "O 2p": 30, "Co 3d": 23, "Ti 3d": 2, "the rest": 3}, "shares_within_0.3_eV_of_the_conduction_band_bottom_percent": {"Ti 3d": 55, "Cr 3d": 27, "O 2p": 9, "Co 3d": 3, "the rest": 5}, "shares_of_the_highest_filled_state_percent": {"Cr 3d": 39, "O 2p": 29, "Co 3d": 25, "Ti 3d": 3, "the rest": 4}, "shares_of_the_lowest_empty_state_percent": {"Ti 3d": 50, "Cr 3d": 33, "O 2p": 8, "Co 3d": 3, "the rest": 6}, "other_spins_edge_below_the_valence_band_top_eV": 0.54, "other_spins_edge_above_the_conduction_band_bottom_eV": 0.03, "top_and_bottom_have_opposite_spins": false}, "structure": {"cell": {"a": 5.038, "c": 13.668}, "sites": [["Co", "3a", 0, 0, 0], ["Cr", "3a", 0, 0, 0.2089], ["Cr", "3a", 0, 0, 0.7076], ["Ti", "3a", 0, 0, 0.5054], ["O", "9b", -0.0003, 0.3148, 0.1155], ["O", "9b", 0.0472, 0.6844, 0.2772]], "relaxed_in": "r²SCAN+U (U = 2.3 eV on Co, 1 eV on Cr and 1.4 eV on Ti)", "starting_structure": "a calculated one from the Alexandria database"}, "ground_state": {"method": "r²SCAN+U", "program": "our DFT code", "energy_above_hull_meV_per_atom": 56, "magnetic_order": "ferrimagnetic"}, "notes_on_the_results": {"notes": ["The remaining notes are on the crystal's structure and ground state.", "The electrons with a U may settle in several states, and this is the lowest that a search found in this cell."]}, "run_times": {"this_property": ["Our DFT code, r²SCAN+U single point with density of states (10 atoms, 6×6×6 k-mesh, 13×13×13 k-mesh for the density of states, spin-polarised): 49 s on 16 vCPUs (AMD EPYC)."]}}